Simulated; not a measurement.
{"formula": "Sr10Al4Si6O", "space_group": "Immm", "property": "plasma frequency and Fermi velocity", "method": {"name": "r²SCAN", "program": "The DFT code and BoltzTraP2 26.3.1", "known_error": "In our tests on 28 metals, its plasma frequencies missed the measured ones by 13% in the median and were mostly too high, most of all in the magnets Fe and FeSn, at 1.7 and 2.6 times the measured."}, "notes": ["BoltzTraP2 interpolated the bands from 176 irreducible k-points. The sums over the Fermi surface are at 300 K, without spin–orbit coupling. The plasma frequency is Drude's, unscreened. All electrons are taken to have one mean free path λ, which isn't calculated. Correlations that make electrons heavier are left out."], "caution": "Some of these results are doubtful; see the notes after them.", "values": {"plasma_frequency_eV": 1.29, "rms_fermi_velocity_1e5_m_per_s": 3.61, "resistivity_times_mean_free_path_1e-16_ohm_m2": 114, "lowest_plasma_frequency_eV": 0.26, "highest_plasma_frequency_eV": 2.2, "resistivity_times_mean_free_path_along_best_axis_1e-16_ohm_m2": 40.1, "resistivity_times_mean_free_path_along_worst_axis_1e-16_ohm_m2": null}, "structure": {"cell": {"a": 4.827, "b": 13.344, "c": 18.454}, "sites": [["Sr", "2a", 0, 0, 0], ["Sr", "2c", 0.5, 0.5, 0], ["Sr", "4g", 0, 0.3137, 0], ["Sr", "4j", 0.5, 0, 0.3451], ["Sr", "8l", 0, 0.1622, 0.1936], ["Al", "8l", 0, 0.3427, 0.4293], ["Si", "4j", 0.5, 0, 0.1456], ["Si", "8l", 0, 0.179, 0.3687], ["O", "2d", 0.5, 0, 0.5]], "relaxed_in": "r²SCAN", "starting_structure": "a calculated one from the Materials Project"}, "ground_state": {"method": "r²SCAN", "program": "dft", "energy_above_hull_meV_per_atom": 11, "magnetic_order": "none"}, "notes_on_the_results": {"notes": ["The plasma frequency is 2.20 eV along a, 0.34 along c and 0.26 along b, with a root mean square of 1.29.", "The resistivity times λ is 40.1 × 10⁻¹⁶ Ω m² along a, 1200 along c and 1600 along b, with a harmonic mean of 114. A product of over 999 isn't given as a value, since it is only rough, and the k-mesh's noise can make it far too low.", "Its free electrons move almost only along one direction. Such a metal often opens a gap by a Peierls distortion, which needs a larger cell or less symmetry than the relaxation allows."]}, "run_times": {"this_property": ["r²SCAN single point with band energies, 5 runs (21 atoms, 81 k-points): from 12 s (bands at 31 k-points) to 55 s (bands at 320 k-points) on 16 vCPUs (AMD EPYC), summing to 3.0 min.", "BoltzTraP2, band interpolation and Boltzmann transport, 3 runs (21 atoms, 7 bands): from 3 s (31 irreducible k-points) to 3 s (176 irreducible k-points) on 4 vCPUs (AMD EPYC), summing to 9 s.", "Together these used 48 vCPU-minutes."]}}